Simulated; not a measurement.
{"material": "YIr on SiGe(110)", "family": "metallic compounds on silicon and germanium", "design": {"semiconductor": "SiGe", "face": "(110)", "contact": "YIr"}, "name": "YIr on SiGe(110)", "semiconductor": "SiGe", "semiconductor_face": "(110)", "contact": "YIr", "contact_structure": "relaxed from COD 1523282", "contact_space_group": "Pm-3m", "spin": "none, so any magnetic order is left out", "terminating_element": null, "segregated_element": null, "method": "Periodic cells of alternating semiconductor and contact, each with two interfaces and its own orientation of the contact, which takes the strain. The learned potential PET-MAD chose each cell's endings and arrangement. Our DFT code then relaxed all but the semiconductor's middle in r²SCAN (PAW, 480 eV). A barrier joins r²SCAN's Fermi level to the bulk's HSE06 band edges through the electrostatic potential in that middle, with spin–orbit coupling in the valence edge. It and the interface energy are means of the cell's two interfaces. The interface energy is against the bulk semiconductor and the strained contact, whose strain energy is the learned potential's, at the chemical potentials given, which are in the middle of any range that is left free, and against the pure element for any added atoms. That with no reservoir has each cell at the potentials that favour it least, of those that the two crystals allow. A relaxation has settled once its forces are under 0.12 eV/Å and the next step promises under 0.03 eV, or once they are under 0.35 eV/Å and two steps have gained under 0.03 eV.", "check_against_measurements": {"summary": "This method failed its comparison with measurements on such contacts. Against published barriers of 12 compound contacts on Si and Ge, half of them sputtered nitrides and most with one reading, it was 0.30 eV off (root mean square). The difference between two contacts was 0.36 eV off, which is worse than the 0.26 eV of predicting none, and had the right sign in only 7 of 18 pairs that differ by 0.2 eV or more. Three of the nitrides, including the worst miss, had an amorphous layer at the interface, which the calculation lacks, but it fails without them too. SiGe and interface energies are unchecked. So these values are this method's, and aren't known to be a real contact's.", "properties": {}}, "notes": ["every interface is clean and at 0 K; the search lets the outer 3 to 4 Å of each crystal mix, which for a reactive metal can take up most or all of the contact, as that may be only 11 Å thick", "the search is short and can miss the lowest arrangement, and the barriers have no image lowering or band bending", "the k-mesh is shifted to leave out the zone's centre, so states at a band's very edge aren't sampled; a negative barrier means that the Fermi level lies in the band, and its size is rough", "VASP supplied the band edges' small steps from the k-mesh to the true extrema, and the spin–orbit shift", "SiGe is an ordered crystal, which stands for the alloy with equal parts"], "caution": "Some of these results are doubtful; see the notes after them.", "electron_barrier_eV": 0.84, "hole_barrier_eV": 0.2, "hse06_band_gap_eV": 1.03, "interface_energy_J_per_m2": 0.13, "interface_energy_with_no_reservoir_J_per_m2": 0.62, "values_are": "means over the cells", "cells_without_a_result": 0, "barrier_standard_error_eV": 0.1, "barrier_standard_error_is": "from the 0.14 eV by which such a contact's cells usually scatter", "chemical_potentials_against_the_elements_eV": {"Si": 0.01, "Ge": 0.01, "Y": -0.88, "Ir": -0.88}, "cells": [{"contact_face": "(110)", "contact_strains_percent": [-0.6, -0.6], "area_angstrom2": 65.2, "formula": "Ge39Ir22Si38Y25", "electron_barrier_eV": 0.83, "hole_barrier_eV": 0.21, "interface_energy_J_per_m2": 0.17, "rough_electron_barriers_at_the_semiconductors_upper_and_lower_faces_from_the_field_in_its_middle_eV": [0.71, 0.95], "k_mesh": [4, 4, 1], "largest_force_eV_per_angstrom": 0.098, "relaxation_settled": true, "thickest_mixed_layer_angstrom": 4.1, "contact_atoms": 47, "contact_atoms_over_3.6_angstrom_from_the_semiconductors": 22, "structure_from_the_learned_potential": {"lattice_angstrom": [[3.921, 5.545, 0.0], [-7.841, 5.545, 0.0], [4.587, 0.949, 39.847]], "species": ["Y", "Y", "Y", "Ir", "Ir", "Ir", "Ir", "Y", "Ir", "Y", "Y", "Ir", "Si", "Y", "Y", "Ge", "Si", "Ir", "Ge", "Ge", "Si", "Si", "Ge", "Ge", "Si", "Ge", "Ge", "Si", "Ge", "Si", "Si", "Ge", "Si", "Si", "Si", "Ge", "Ge", "Ge", "Si", "Si", "Si", "Ge", "Ge", "Ge", "Si", "Si", "Si", "Ge", "Ge", "Ge", "Si", "Si", "Si", "Ge", "Ge", "Ge", "Si", "Si", "Si", "Ge", "Ge", "Ge", "Si", "Si", "Si", "Ge", "Ge", "Ge", "Si", "Si", "Si", "Ge", "Ge", "Ge", "Ge", "Si", "Ge", "Ge", "Si", "Si", "Si", "Ge", "Ge", "Ge", "Y", "Si", "Ge", "Y", "Si", "Si", "Ir", "Ge", "Ir", "Y", "Ir", "Y", "Ge", "Y", "Si", "Si", "Ir", "Ir", "Y", "Ir", "Y", "Y", "Y", "Ir", "Y", "Ir", "Y", "Ir", "Y", "Ir", "Y", "Ir", "Y", "Ir", "Y", "Ir", "Y", "Ir", "Y", "Ir"], "cartesian_positions_angstrom": [[-1.176, 3.104, -16.298], [-5.135, 5.931, -16.102], [0.701, 5.856, -16.108], [-2.162, 5.993, -16.082], [-0.253, 0.35, -16.004], [-4.172, 3.111, -15.956], [1.779, 3.17, -15.982], [-3.158, 8.696, -15.854], [-2.043, 1.744, -13.946], [-2.741, 4.53, -13.833], [0.7, 1.965, -13.636], [-4.28, 6.868, -13.499], [-5.717, 4.834, -13.438], [2.679, 4.684, -13.444], [-0.946, 7.335, -13.317], [-0.233, 4.451, -12.078], [-2.035, 2.643, -11.782], [-2.866, 9.114, -11.667], [-4.982, 7.956, -11.47], [-4.333, 4.208, -11.386], [-3.719, 10.751, -10.087], [-0.098, 5.649, -9.988], [-2.06, 7.226, -9.987], [2.069, 6.749, -9.868], [-3.858, 5.636, -9.573], [-5.922, 6.822, -9.562], [-0.059, 4.232, -7.955], [-1.902, 2.681, -7.906], [-3.902, 9.73, -7.879], [-1.964, 8.328, -7.847], [1.926, 2.86, -7.811], [-3.862, 4.085, -7.774], [-3.908, 5.543, -5.87], [-7.838, 5.54, -5.9], [-0.01, 5.538, -5.914], [-1.954, 6.936, -5.887], [-5.885, 6.948, -5.883], [1.971, 6.921, -5.887], [-1.96, 8.317, -3.921], [-5.881, 8.317, -3.921], [-1.96, 2.772, -3.921], [-3.921, 4.158, -3.921], [-3.921, 9.703, -3.921], [0.0, 4.158, -3.921], [-3.921, 5.545, -1.96], [0.0, 0.0, -1.96], [0.0, 5.545, -1.96], [-1.96, 6.931, -1.96], [-5.881, 6.931, -1.96], [1.96, 6.931, -1.96], [-1.96, 8.317, 0.0], [-5.881, 8.317, 0.0], [-1.96, 2.772, 0.0], [-3.921, 4.158, 0.0], [-3.921, 9.703, 0.0], [0.0, 4.158, 0.0], [-3.921, 5.545, 1.96], [-7.841, 5.545, 1.96], [0.0, 5.545, 1.96], [-1.96, 6.931, 1.96], [-5.881, 6.931, 1.96], [1.96, 6.931, 1.96], [-1.96, 8.317, 3.921], [1.96, 2.772, 3.921], [-1.96, 2.772, 3.921], [-3.921, 4.158, 3.921], [-3.921, 9.703, 3.921], [0.0, 4.158, 3.921], [-3.904, 5.499, 6.017], [-7.846, 5.573, 5.83], [-0.024, 5.563, 5.815], [-1.962, 6.96, 5.966], [-5.843, 6.915, 5.876], [1.93, 6.925, 5.848], [-3.894, 9.704, 7.733], [-2.053, 2.772, 7.787], [-0.028, 4.044, 7.63], [-3.893, 4.234, 8.171], [-1.954, 8.334, 8.004], [0.01, 5.45, 9.496], [-5.982, 8.126, 7.953], [-7.247, 6.176, 9.098], [-1.821, 1.322, 9.654], [-3.116, 7.498, 9.975], [2.473, 4.064, 10.537], [-2.989, 5.184, 10.59], [-0.443, 4.064, 11.493], [-0.224, 7.351, 11.619], [-7.027, 5.895, 11.456], [-2.821, 8.938, 11.882], [-1.122, 1.701, 12.035], [-4.783, 5.41, 12.471], [0.793, 5.291, 13.325], [1.198, 2.463, 13.677], [-1.369, 8.846, 13.767], [-2.258, 4.487, 13.769], [-3.645, 7.446, 13.879], [-4.14, 10.34, 14.06], [1.964, 7.185, 14.234], [-0.582, 6.74, 14.713], [-3.288, 2.851, 15.963], [-5.32, 8.353, 16.206], [-4.568, 5.551, 16.21], [-1.592, 5.494, 16.487], [1.423, 5.457, 16.512], [-2.456, 8.284, 16.493], [-0.476, 2.744, 16.587], [-3.493, 11.102, 16.609], [-0.56, 6.879, 18.902], [-1.528, 9.687, 18.867], [-4.472, 9.629, 18.902], [2.384, 6.884, 18.924], [-2.579, 4.088, 18.879], [-3.482, 6.832, 18.86], [-6.383, 6.895, 18.887], [0.392, 4.136, 18.959], [1.385, 5.505, 21.34], [0.437, 8.284, 21.354], [-2.485, 8.242, 21.3], [-3.492, 11.063, 21.266], [-0.576, 2.751, 21.369], [-1.568, 5.481, 21.373], [-4.453, 5.472, 21.374], [-5.467, 8.237, 21.303]]}, "structure_relaxed_in_r2scan": {"lattice_angstrom": [[3.921, 5.545, 0.0], [-7.841, 5.545, 0.0], [4.631, 0.806, 39.794]], "species": ["Y", "Y", "Y", "Ir", "Ir", "Ir", "Ir", "Y", "Ir", "Y", "Y", "Ir", "Si", "Y", "Y", "Ge", "Si", "Ir", "Ge", "Ge", "Si", "Si", "Ge", "Ge", "Si", "Ge", "Ge", "Si", "Ge", "Si", "Si", "Ge", "Si", "Si", "Si", "Ge", "Ge", "Ge", "Si", "Si", "Si", "Ge", "Ge", "Ge", "Si", "Si", "Si", "Ge", "Ge", "Ge", "Si", "Si", "Si", "Ge", "Ge", "Ge", "Si", "Si", "Si", "Ge", "Ge", "Ge", "Si", "Si", "Si", "Ge", "Ge", "Ge", "Si", "Si", "Si", "Ge", "Ge", "Ge", "Ge", "Si", "Ge", "Ge", "Si", "Si", "Si", "Ge", "Ge", "Ge", "Y", "Si", "Ge", "Y", "Si", "Si", "Ir", "Ge", "Ir", "Y", "Ir", "Y", "Ge", "Y", "Si", "Si", "Ir", "Ir", "Y", "Ir", "Y", "Y", "Y", "Ir", "Y", "Ir", "Y", "Ir", "Y", "Ir", "Y", "Ir", "Y", "Ir", "Y", "Ir", "Y", "Ir", "Y", "Ir"], "cartesian_positions_angstrom": [[-1.196, 3.208, -16.233], [-5.157, 6.005, -16.051], [0.666, 5.95, -16.056], [-2.182, 6.067, -15.99], [-0.284, 0.429, -16.029], [-4.162, 3.216, -15.926], [1.738, 3.245, -15.974], [-3.176, 8.799, -15.81], [-2.009, 1.756, -13.921], [-2.745, 4.596, -13.728], [0.728, 1.935, -13.655], [-4.202, 7.018, -13.534], [-5.587, 4.934, -13.265], [2.661, 4.694, -13.432], [-0.973, 7.418, -13.286], [-0.223, 4.387, -12.005], [-2.078, 2.59, -11.749], [-2.926, 9.126, -11.687], [-5.013, 7.955, -11.458], [-4.343, 4.021, -11.301], [-3.733, 10.736, -10.053], [-0.103, 5.619, -9.922], [-2.069, 7.205, -9.98], [2.067, 6.708, -9.832], [-3.872, 5.603, -9.601], [-5.933, 6.791, -9.551], [-0.057, 4.197, -7.916], [-1.915, 2.67, -7.885], [-3.904, 9.722, -7.856], [-1.968, 8.318, -7.837], [1.938, 2.841, -7.797], [-3.87, 4.081, -7.765], [-3.911, 5.543, -5.864], [-7.841, 5.539, -5.888], [-0.012, 5.533, -5.903], [-1.955, 6.928, -5.884], [-5.888, 6.941, -5.875], [1.965, 6.913, -5.877], [-1.96, 8.317, -3.921], [-5.881, 8.317, -3.921], [-1.96, 2.772, -3.921], [-3.921, 4.158, -3.921], [-3.921, 9.703, -3.921], [0.0, 4.158, -3.921], [-3.921, 5.545, -1.96], [0.0, 0.0, -1.96], [0.0, 5.545, -1.96], [-1.96, 6.931, -1.96], [-5.881, 6.931, -1.96], [1.96, 6.931, -1.96], [-1.96, 8.317, 0.0], [-5.881, 8.317, 0.0], [-1.96, 2.772, 0.0], [-3.921, 4.158, 0.0], [-3.921, 9.703, 0.0], [0.0, 4.158, 0.0], [-3.921, 5.545, 1.96], [-7.841, 5.545, 1.96], [0.0, 5.545, 1.96], [-1.96, 6.931, 1.96], [-5.881, 6.931, 1.96], [1.96, 6.931, 1.96], [-1.96, 8.317, 3.921], [1.96, 2.772, 3.921], [-1.96, 2.772, 3.921], [-3.921, 4.158, 3.921], [-3.921, 9.703, 3.921], [0.0, 4.158, 3.921], [-3.878, 5.526, 5.992], [-7.828, 5.6, 5.796], [0.011, 5.547, 5.83], [-1.924, 6.963, 5.958], [-5.82, 6.926, 5.869], [1.952, 6.926, 5.848], [-3.843, 9.741, 7.686], [-1.987, 2.755, 7.798], [0.035, 4.028, 7.654], [-3.819, 4.251, 8.133], [-1.921, 8.367, 7.973], [-0.117, 5.444, 9.515], [-5.883, 8.155, 7.934], [-7.288, 6.191, 9.111], [-1.824, 1.346, 9.694], [-3.171, 7.556, 9.894], [2.406, 4.121, 10.536], [-2.829, 5.236, 10.467], [-0.434, 3.994, 11.509], [-0.284, 7.328, 11.609], [-7.043, 5.922, 11.471], [-2.832, 9.001, 11.789], [-1.183, 1.682, 12.106], [-4.768, 5.329, 12.305], [0.717, 5.255, 13.348], [1.129, 2.459, 13.802], [-1.431, 8.828, 13.694], [-2.314, 4.459, 13.755], [-3.718, 7.439, 13.643], [-4.22, 10.327, 14.013], [1.834, 7.16, 14.259], [-0.657, 6.746, 14.658], [-3.478, 2.804, 16.077], [-5.548, 8.277, 16.498], [-4.662, 5.524, 16.211], [-1.684, 5.502, 16.42], [1.345, 5.399, 16.514], [-2.63, 8.283, 16.421], [-0.63, 2.722, 16.644], [-3.573, 11.101, 16.581], [-0.613, 6.872, 18.862], [-1.58, 9.654, 18.801], [-4.516, 9.616, 18.931], [2.322, 6.864, 18.968], [-2.63, 4.084, 18.902], [-3.55, 6.83, 18.828], [-6.451, 6.855, 18.93], [0.342, 4.106, 18.981], [1.358, 5.479, 21.341], [0.422, 8.246, 21.364], [-2.492, 8.199, 21.276], [-3.513, 11.02, 21.292], [-0.608, 2.718, 21.386], [-1.583, 5.448, 21.359], [-4.475, 5.433, 21.358], [-5.495, 8.209, 21.327]]}}, {"contact_face": "(100)", "contact_strains_percent": [-0.6, -6.3], "area_angstrom2": 65.2, "formula": "Ge39Ir24Si39Y30", "electron_barrier_eV": 0.85, "hole_barrier_eV": 0.19, "interface_energy_J_per_m2": 0.09, "k_mesh": [4, 4, 1], "largest_force_eV_per_angstrom": 0.067, "relaxation_settled": true, "thickest_mixed_layer_angstrom": 0.0, "contact_atoms": 54, "contact_atoms_over_3.6_angstrom_from_the_semiconductors": 42, "structure_from_the_learned_potential": {"lattice_angstrom": [[3.921, 5.545, 0.0], [-7.841, 5.545, 0.0], [2.54, -1.928, 42.667]], "species": ["Ir", "Ir", "Ir", "Ir", "Ir", "Ir", "Y", "Y", "Y", "Y", "Y", "Y", "Si", "Ge", "Si", "Ge", "Ge", "Si", "Ge", "Si", "Ge", "Ge", "Si", "Si", "Si", "Si", "Si", "Ge", "Ge", "Ge", "Si", "Si", "Si", "Ge", "Ge", "Ge", "Si", "Si", "Si", "Ge", "Ge", "Ge", "Si", "Si", "Si", "Ge", "Ge", "Ge", "Si", "Si", "Si", "Ge", "Ge", "Ge", "Si", "Si", "Si", "Ge", "Ge", "Ge", "Si", "Si", "Si", "Ge", "Ge", "Ge", "Si", "Si", "Si", "Ge", "Ge", "Ge", "Ge", "Ge", "Ge", "Si", "Si", "Si", "Si", "Si", "Ge", "Ge", "Si", "Ge", "Ge", "Si", "Ge", "Si", "Ge", "Si", "Y", "Y", "Y", "Y", "Y", "Y", "Ir", "Ir", "Ir", "Ir", "Ir", "Ir", "Y", "Y", "Y", "Y", "Y", "Y", "Ir", "Ir", "Ir", "Ir", "Ir", "Ir", "Y", "Y", "Y", "Y", "Y", "Y", "Ir", "Ir", "Ir", "Ir", "Ir", "Ir", "Y", "Y", "Y", "Y", "Y", "Y"], "cartesian_positions_angstrom": [[-4.16, 9.996, -15.953], [-1.653, 8.12, -15.946], [-3.557, 5.368, -15.925], [-6.177, 7.198, -15.925], [1.017, 6.285, -15.922], [-0.946, 3.514, -15.906], [1.444, 4.04, -14.325], [-3.328, 2.988, -14.318], [-5.865, 4.908, -14.208], [-3.891, 7.638, -14.197], [-1.308, 5.741, -14.158], [-0.574, 1.306, -14.143], [-1.861, 8.251, -11.963], [-3.967, 9.792, -11.945], [-5.914, 8.144, -11.841], [-3.844, 4.364, -11.819], [0.002, 4.202, -11.794], [-1.942, 2.744, -11.78], [-1.92, 6.984, -9.863], [-3.94, 11.038, -9.869], [1.958, 6.923, -9.801], [-5.897, 6.901, -9.794], [0.007, 5.53, -9.811], [-3.892, 5.585, -9.794], [-1.943, 8.332, -7.872], [-1.949, 2.758, -7.839], [-5.895, 8.311, -7.847], [-3.923, 9.69, -7.871], [-3.894, 4.168, -7.845], [-0.005, 4.166, -7.836], [-3.913, 5.55, -5.883], [-7.841, 5.532, -5.898], [-0.001, 5.548, -5.877], [-1.954, 6.945, -5.897], [-5.882, 6.927, -5.884], [1.965, 6.926, -5.876], [-1.96, 8.317, -3.921], [-5.881, 8.317, -3.921], [-1.96, 2.772, -3.921], [-3.921, 4.158, -3.921], [-3.921, 9.703, -3.921], [0.0, 4.158, -3.921], [-3.921, 5.545, -1.96], [0.0, 0.0, -1.96], [0.0, 5.545, -1.96], [-1.96, 6.931, -1.96], [-5.881, 6.931, -1.96], [1.96, 6.931, -1.96], [-1.96, 8.317, 0.0], [-5.881, 8.317, 0.0], [-1.96, 2.772, 0.0], [-3.921, 4.158, 0.0], [-3.921, 9.703, 0.0], [0.0, 4.158, 0.0], [-3.921, 5.545, 1.96], [-7.841, 5.545, 1.96], [0.0, 5.545, 1.96], [-1.96, 6.931, 1.96], [-5.881, 6.931, 1.96], [1.96, 6.931, 1.96], [-1.96, 8.317, 3.921], [1.96, 2.772, 3.921], [-1.96, 2.772, 3.921], [-3.921, 4.158, 3.921], [-3.921, 9.703, 3.921], [0.0, 4.158, 3.921], [-3.919, 5.547, 5.885], [-7.848, 5.53, 5.899], [-0.006, 5.548, 5.876], [-1.961, 6.942, 5.897], [-5.888, 6.923, 5.882], [1.96, 6.926, 5.877], [-0.014, 4.164, 7.832], [-3.906, 4.161, 7.847], [-3.937, 9.686, 7.871], [-1.957, 2.756, 7.842], [-5.906, 8.305, 7.844], [-1.957, 8.328, 7.871], [-3.91, 5.569, 9.8], [-0.004, 5.533, 9.802], [-5.912, 6.886, 9.787], [1.947, 6.925, 9.808], [-3.958, 11.03, 9.872], [-1.94, 6.97, 9.857], [-0.004, 4.202, 11.775], [-1.948, 2.742, 11.796], [-3.869, 4.35, 11.83], [-5.935, 8.141, 11.821], [-3.993, 9.768, 11.94], [-1.89, 8.227, 11.958], [-1.385, 5.66, 14.148], [-0.666, 1.206, 14.158], [-3.949, 7.582, 14.189], [-5.921, 4.846, 14.218], [-3.404, 2.909, 14.31], [1.354, 3.943, 14.339], [-1.026, 3.439, 15.909], [0.938, 6.208, 15.923], [-3.63, 5.296, 15.926], [-6.252, 7.12, 15.932], [-1.728, 8.045, 15.949], [-4.24, 9.918, 15.957], [-1.355, 5.735, 17.764], [1.274, 3.901, 17.799], [-3.964, 7.592, 17.778], [-3.32, 2.967, 17.79], [-0.689, 1.136, 17.766], [-5.916, 4.823, 17.784], [-1.676, 8.051, 19.55], [0.939, 6.207, 19.537], [-4.284, 9.909, 19.549], [-3.632, 5.282, 19.549], [-1.021, 3.435, 19.541], [-6.249, 7.133, 19.551], [-1.346, 5.744, 21.332], [1.268, 3.896, 21.34], [-3.96, 7.595, 21.334], [-3.308, 2.97, 21.335], [-0.694, 1.124, 21.331], [-5.92, 4.821, 21.34], [-1.67, 8.059, 23.123], [0.938, 6.201, 23.118], [-4.286, 9.904, 23.132], [-3.634, 5.284, 23.118], [-1.018, 3.432, 23.119], [-6.248, 7.131, 23.129], [-1.351, 5.741, 24.891], [1.262, 3.886, 24.905], [-3.95, 7.597, 24.875], [-3.302, 2.972, 24.889], [-0.703, 1.118, 24.877], [-5.912, 4.832, 24.906]]}, "structure_relaxed_in_r2scan": {"lattice_angstrom": [[3.921, 5.545, 0.0], [-7.841, 5.545, 0.0], [2.534, -1.939, 42.598]], "species": ["Ir", "Ir", "Ir", "Ir", "Ir", "Ir", "Y", "Y", "Y", "Y", "Y", "Y", "Si", "Ge", "Si", "Ge", "Ge", "Si", "Ge", "Si", "Ge", "Ge", "Si", "Si", "Si", "Si", "Si", "Ge", "Ge", "Ge", "Si", "Si", "Si", "Ge", "Ge", "Ge", "Si", "Si", "Si", "Ge", "Ge", "Ge", "Si", "Si", "Si", "Ge", "Ge", "Ge", "Si", "Si", "Si", "Ge", "Ge", "Ge", "Si", "Si", "Si", "Ge", "Ge", "Ge", "Si", "Si", "Si", "Ge", "Ge", "Ge", "Si", "Si", "Si", "Ge", "Ge", "Ge", "Ge", "Ge", "Ge", "Si", "Si", "Si", "Si", "Si", "Ge", "Ge", "Si", "Ge", "Ge", "Si", "Ge", "Si", "Ge", "Si", "Y", "Y", "Y", "Y", "Y", "Y", "Ir", "Ir", "Ir", "Ir", "Ir", "Ir", "Y", "Y", "Y", "Y", "Y", "Y", "Ir", "Ir", "Ir", "Ir", "Ir", "Ir", "Y", "Y", "Y", "Y", "Y", "Y", "Ir", "Ir", "Ir", "Ir", "Ir", "Ir", "Y", "Y", "Y", "Y", "Y", "Y"], "cartesian_positions_angstrom": [[-4.165, 10.015, -15.929], [-1.638, 8.13, -15.94], [-3.561, 5.392, -15.924], [-6.167, 7.2, -15.919], [1.02, 6.295, -15.91], [-0.939, 3.523, -15.903], [1.442, 4.073, -14.311], [-3.316, 2.99, -14.321], [-5.854, 4.902, -14.209], [-3.889, 7.662, -14.204], [-1.32, 5.749, -14.154], [-0.556, 1.343, -14.124], [-1.901, 8.228, -11.93], [-3.951, 9.809, -11.928], [-5.904, 8.187, -11.816], [-3.883, 4.318, -11.807], [-0.019, 4.206, -11.782], [-1.947, 2.736, -11.761], [-1.937, 6.961, -9.837], [-3.935, 11.056, -9.836], [1.954, 6.922, -9.787], [-5.888, 6.903, -9.792], [0.01, 5.535, -9.791], [-3.902, 5.568, -9.786], [-1.949, 8.325, -7.857], [-1.952, 2.759, -7.83], [-5.893, 8.314, -7.844], [-3.922, 9.689, -7.86], [-3.902, 4.159, -7.841], [-0.006, 4.162, -7.831], [-3.917, 5.544, -5.883], [-7.843, 5.534, -5.892], [-0.001, 5.544, -5.876], [-1.956, 6.938, -5.89], [-5.882, 6.928, -5.884], [1.962, 6.927, -5.873], [-1.96, 8.317, -3.921], [-5.881, 8.317, -3.921], [-1.96, 2.772, -3.921], [-3.921, 4.158, -3.921], [-3.921, 9.703, -3.921], [0.0, 4.158, -3.921], [-3.921, 5.545, -1.96], [0.0, 0.0, -1.96], [0.0, 5.545, -1.96], [-1.96, 6.931, -1.96], [-5.881, 6.931, -1.96], [1.96, 6.931, -1.96], [-1.96, 8.317, 0.0], [-5.881, 8.317, 0.0], [-1.96, 2.772, 0.0], [-3.921, 4.158, 0.0], [-3.921, 9.703, 0.0], [0.0, 4.158, 0.0], [-3.921, 5.545, 1.96], [-7.841, 5.545, 1.96], [0.0, 5.545, 1.96], [-1.96, 6.931, 1.96], [-5.881, 6.931, 1.96], [1.96, 6.931, 1.96], [-1.96, 8.317, 3.921], [1.96, 2.772, 3.921], [-1.96, 2.772, 3.921], [-3.921, 4.158, 3.921], [-3.921, 9.703, 3.921], [0.0, 4.158, 3.921], [-3.92, 5.544, 5.888], [-7.847, 5.536, 5.893], [-0.004, 5.546, 5.876], [-1.96, 6.94, 5.894], [-5.885, 6.929, 5.885], [1.96, 6.931, 5.879], [-0.006, 4.168, 7.833], [-3.906, 4.16, 7.852], [-3.929, 9.694, 7.863], [-1.952, 2.763, 7.841], [-5.896, 8.313, 7.846], [-1.956, 8.328, 7.866], [-3.909, 5.564, 9.804], [0.01, 5.545, 9.792], [-5.894, 6.903, 9.793], [1.955, 6.934, 9.805], [-3.937, 11.055, 9.844], [-1.942, 6.96, 9.846], [-0.008, 4.221, 11.772], [-1.934, 2.744, 11.799], [-3.888, 4.318, 11.837], [-5.905, 8.195, 11.809], [-3.965, 9.802, 11.934], [-1.919, 8.219, 11.948], [-1.407, 5.629, 14.152], [-0.656, 1.208, 14.173], [-3.952, 7.603, 14.211], [-5.917, 4.84, 14.239], [-3.402, 2.878, 14.325], [1.346, 3.946, 14.348], [-1.026, 3.431, 15.926], [0.934, 6.198, 15.93], [-3.638, 5.3, 15.934], [-6.246, 7.105, 15.951], [-1.719, 8.033, 15.952], [-4.248, 9.914, 15.958], [-1.359, 5.73, 17.778], [1.275, 3.897, 17.814], [-3.965, 7.592, 17.795], [-3.322, 2.962, 17.804], [-0.688, 1.13, 17.784], [-5.918, 4.817, 17.801], [-1.677, 8.047, 19.534], [0.938, 6.203, 19.52], [-4.286, 9.906, 19.536], [-3.635, 5.276, 19.536], [-1.023, 3.432, 19.525], [-6.249, 7.131, 19.538], [-1.347, 5.74, 21.309], [1.266, 3.894, 21.319], [-3.962, 7.594, 21.313], [-3.308, 2.966, 21.312], [-0.696, 1.122, 21.31], [-5.922, 4.82, 21.319], [-1.672, 8.058, 23.092], [0.936, 6.198, 23.092], [-4.288, 9.902, 23.108], [-3.635, 5.284, 23.09], [-1.022, 3.429, 23.09], [-6.248, 7.129, 23.102], [-1.354, 5.744, 24.827], [1.257, 3.885, 24.841], [-3.948, 7.598, 24.818], [-3.306, 2.969, 24.825], [-0.706, 1.118, 24.814], [-5.912, 4.831, 24.848]]}}], "notes_on_the_results": {"notes": ["at hole barriers under 0.13 eV the Fermi level is inside r²SCAN's own valence band, whose holes may hold the barrier up", "in 1 of its 2 cells the two crystals have mixed, so the interface isn't abrupt: the barrier there is that of the mixed layer found, and not of the contact's own crystal and face, and the interface energy includes the heat of that reaction, as far as this thin cell and short search let it go", "the search could add or remove atoms at the chemical potentials given, as if from a reservoir, and the interface energy includes what that gained; had the two crystals been their only source, with pure elements left over, the same cells would give 0.62 J/m², or less if those elements reacted in turn"]}, "run_times": ["structure search with the learned potential PET-MAD, 3 runs (88 to 132 atoms): 511 to 659 s each on 16 vCPUs (AMD EPYC).", "r²SCAN relaxation in our DFT code, 2 runs (124 to 132 atoms): 170 to 257 s each on 16 vCPUs (AMD EPYC).", "r²SCAN single point in our DFT code (124 atoms): 589 s on 16 vCPUs (AMD EPYC).", "r²SCAN single point in our DFT code (132 atoms): 176 s on 16 vCPUs (AMD EPYC)."]}